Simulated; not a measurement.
{"film": "amorphous SiO₂ of low density", "guest": "Mo", "method": "Plane-wave PAW DFT in our DFT code, at Γ, in fixed periodic cells with one added atom of the guest. Many starts were proposed by a learned potential, and r²SCAN found every structure here, with a cutoff of 330 eV, coarse grids and a held total spin. Energies are single points at those structures, with a free spin and the program's search for lower electronic states, in r²SCAN, r²SCAN+rVV10 and PBEsol at 570 eV, and in HSE06 and DD-PBE0 at 510 eV. (The cutoffs are smooth, and the program's warnings quote their upper ends, 10% higher.) Another method may prefer another site, spin or path than r²SCAN's. DD-PBE0 is PBE0 with 1/ε∞ of exact exchange, here 0.51. A full shell with a wide gap was tested for a magnetic state only in r²SCAN. There is no spin–orbit coupling, and no thermal or zero-point term. A cell's highest filled and lowest empty Kohn–Sham levels are given where they lie at the guest, shifted for its images, which can put them outside the gap.", "cells": "The film is modelled by 5 periodic cells, with no surface, which were chosen from 12 for a low energy and a wide gap. Each was built from chosen groups, with no dangling bond, by Wooten, Winer and Weaire's bond switching on our own rough springs, at a chosen 1.8 g/cm³, so its chemistry is assumed, and a deposited film has more defects. The learned potential PET-MAD-S 1.6 then relaxed each, with or without a brief anneal, and kept whichever of 60 or more local disturbances lowered it, and r²SCAN+rVV10 relaxed it to zero stress. This record uses 2 of them.", "check_against_measurements": "We found no measured energy of solution or charge level to check these against. Ten ions' bonds in silica, two silicate glasses and As₂Se₃ were a mean of 3.7% from those in X-ray absorption, and mostly too long, which missed our mark of 3%. The measured ions have compensating charges nearby, which these lack, and six are in a glass of another composition.", "known_errors": "Cells scatter by a median 0.14 eV, and in 10 trials another seed's first search moved the stablest energy by a mean of 0.15 eV (each about 6% of a typical one), and at worst by 0.65 eV. In cells four times as large, 9 energies at charge +1 moved by a mean of 0.02 eV (about 1%), 16 at +2 by 0.10 eV (2%), and 10 at higher charges by 0.25 eV (5%), and at worst by 0.53 eV. About a tenth of charged sites have a potential that is centred away from the guest, and can be further off. VASP's r²SCAN, at the same structures, differed from 21 energies of solution by a mean of 0.04 eV (1.5%). A search twice as hard found a site over 0.1 eV lower for 16 of 81 charges, and ended that much higher for 3. Real films have rarer and deeper sites, and other defects, than a few small cells do, and their density may differ.", "film_alone": {"atoms_in_a_cell": {"Si": 36, "O": 72}, "density_g_per_cm3": 1.97, "r²SCAN_permittivity_at_Γ_as_a_median_of_three_cells": {"static": 3.31, "optical": 1.98}, "gap_at_Γ_eV": {"r²SCAN": 6.48, "r²SCAN+rVV10": 6.36, "PBEsol": 5.73, "HSE06": 7.53, "DD-PBE0": 10.99}}, "definitions": "An energy of solution is that of moving one atom from its own crystal (bcc Mo, relaxed in each semilocal method on a dense mesh), or from the vacuum, to the lowest site found in a cell. Any electrons go to or from the middle of that method's gap. A real contact sets another Fermi level, and each eV higher adds the charge × 1 eV, so a negative energy needn't mean that the metal dissolves. A charge is the whole cell's, and needn't be the guest's oxidation state. Its images are corrected by Kumagai and Oba's scheme. Charges from 0 to +2 were tried. A learned potential relaxed over 100 starts in a cell, in its voids and its bonds, and at each charge r²SCAN relaxed the lowest few and some others. The guest replaces no atom, so a slow reaction with the film could end lower. A charge has values only if r²SCAN leaves no loose electron, hole or spin in the film in at least half of the cells, though the film's own bonds may take up or give a pair of electrons. A level under 0 or over the gap lies in a band. Two of the film's atoms count as bonded up to 0.33 Å over their covalent radii's sum, unless both are Si, Ge, B or P and they share two or more N, O or C neighbours. A bond is listed as broken or made only if their distance also changes by over 0.5 Å, and a metal's contacts with metals, Si or Ge aren't listed.", "stablest_charge_at_mid-gap": {"r²SCAN": "+1", "r²SCAN+rVV10": "+1", "PBEsol": "+1", "HSE06": "+1", "DD-PBE0": "+1"}, "its_mean_energy_of_solution_eV": {"from_its_crystal": {"r²SCAN": 4.3, "r²SCAN+rVV10": 4.32, "PBEsol": 5.6}, "from_the_free_atom": {"r²SCAN": -1.32, "r²SCAN+rVV10": -1.67, "PBEsol": -1.51, "HSE06": -1.48, "DD-PBE0": -1.97}}, "references'_moments_μB": {"the_free_atom": 6.0}, "mean_charge_levels_over_the_valence_edge_eV": {"r²SCAN": {"+2/+1": 2.3, "+1/0": 3.63}, "r²SCAN+rVV10": {"+2/+1": 2.36, "+1/0": 3.59}, "PBEsol": {"+2/+1": 2.3, "+1/0": 2.87}, "HSE06": {"+2/+1": 3.14, "+1/0": 4.6}, "DD-PBE0": {"+2/+1": 5.33, "+1/0": 7.13}}, "methods_agree_on": {"the_stablest_charge": true, "the_sign_from_its_crystal": true, "the_sign_from_the_free_atom": true}, "by_charge": {"0": {"mean_from_its_crystal_eV": {"r²SCAN": 4.69, "r²SCAN+rVV10": 4.73, "PBEsol": 5.61}, "mean_from_the_free_atom_eV": {"r²SCAN": -0.92, "r²SCAN+rVV10": -1.26, "PBEsol": -1.5, "HSE06": -0.64, "DD-PBE0": -0.34}, "r²SCAN_lowest_sites": {"cell 1": {"from_its_crystal_eV": 4.82, "film's_bonds_changed": {"broken": {"Si–O": 1}}, "neighbours_Å": "O 1.99, Si 2.48, O 2.73", "guest's_Bader_charge_e": 0.92, "cell's_moment_μB": 4.0, "guest's_Hirshfeld_moment_μB": 3.57, "highest_filled_level": {"over_the_film's_valence_edge_eV": 3.28, "share_on_the_guest": 0.75}, "lowest_empty_level": {"over_the_film's_valence_edge_eV": 5.72, "share_on_the_guest": 0.71}, "atoms_within_3.6_Å_of_the_guest_xyz": "O 0.13 1.90 0.58; Si -0.20 -0.50 2.42; O 0.06 -2.56 -0.97; O -1.53 -0.99 -2.23; O -2.66 0.87 -0.81; O 0.86 0.49 3.19; O 0.33 -2.04 2.66; Si -0.75 3.03 1.28; Si -1.11 -2.56 -2.11; Si -2.97 -0.27 -1.91"}, "cell 2": {"from_its_crystal_eV": 4.56, "film's_bonds_changed": {"broken": {"Si–O": 1}}, "neighbours_Å": "O 1.98, O 2.36, Si 2.47", "guest's_Bader_charge_e": 0.93, "cell's_moment_μB": 4.0, "guest's_Hirshfeld_moment_μB": 3.44, "highest_filled_level": {"over_the_film's_valence_edge_eV": 3.54, "share_on_the_guest": 0.75}, "lowest_empty_level": {"over_the_film's_valence_edge_eV": 5.9, "share_on_the_guest": 0.72}, "atoms_within_3.6_Å_of_the_guest_xyz": "O -0.48 -1.10 -1.57; O 0.95 1.48 1.57; Si 2.37 -0.69 -0.09; O 0.59 -2.71 1.28; O -2.45 1.86 0.66; O 0.60 2.06 -2.47; O 0.06 3.30 -0.07; Si 0.25 -1.68 -2.85; O 3.05 -0.18 1.33; Si 0.28 3.00 1.51; Si 2.60 1.27 1.80; O 3.17 0.07 -1.29; Si -0.39 3.03 -1.62; O -1.85 2.35 -1.78; O 2.73 -2.30 -0.13"}}}, "+1": {"mean_from_its_crystal_eV": {"r²SCAN": 4.3, "r²SCAN+rVV10": 4.32, "PBEsol": 5.6}, "mean_from_the_free_atom_eV": {"r²SCAN": -1.32, "r²SCAN+rVV10": -1.67, "PBEsol": -1.51, "HSE06": -1.48, "DD-PBE0": -1.97}, "r²SCAN_lowest_sites": {"cell 1": {"from_its_crystal_eV": 4.39, "charge_correction_in_that_eV": 0.45, "film's_bonds_changed": "none", "neighbours_Å": "O 2.30, O 2.33", "guest's_Bader_charge_e": 0.88, "cell's_moment_μB": 5.0, "guest's_Hirshfeld_moment_μB": 4.59, "highest_filled_level": {"over_the_film's_valence_edge_eV": 1.84, "share_on_the_guest": 0.82}, "lowest_empty_level": {"over_the_film's_valence_edge_eV": 4.76, "share_on_the_guest": 0.47}, "atoms_within_3.6_Å_of_the_guest_xyz": "O -2.07 0.99 0.05; O 1.82 -1.15 -0.90; O 0.76 0.08 -2.87; O -1.82 0.46 -2.39; Si -2.91 0.31 -1.22; Si 2.13 -0.65 -2.47; O 2.24 -1.92 1.53; O -1.52 2.06 2.27; Si 2.79 -2.12 0.03; Si -0.75 -0.14 -3.43; Si -2.80 1.70 1.38"}, "cell 2": {"from_its_crystal_eV": 4.2, "charge_correction_in_that_eV": 0.46, "film's_bonds_changed": "none", "neighbours_Å": "O 2.25, O 2.27", "guest's_Bader_charge_e": 0.87, "cell's_moment_μB": 5.0, "guest's_Hirshfeld_moment_μB": 4.59, "highest_filled_level": {"over_the_film's_valence_edge_eV": 1.71, "share_on_the_guest": 0.83}, "lowest_empty_level": {"over_the_film's_valence_edge_eV": 4.94, "share_on_the_guest": 0.47}, "atoms_within_3.6_Å_of_the_guest_xyz": "O 2.17 0.09 0.56; O -2.19 0.21 -0.58; O -0.91 1.78 -2.11; Si -2.33 1.70 -1.37; O 2.62 0.51 -1.93; O 1.39 1.28 2.72; Si 2.54 0.30 2.17; Si 3.34 -0.10 -0.63"}}}, "+2": {"mean_from_its_crystal_eV": {"r²SCAN": 5.23, "r²SCAN+rVV10": 5.15, "PBEsol": 6.17}, "mean_from_the_free_atom_eV": {"r²SCAN": -0.38, "r²SCAN+rVV10": -0.84, "PBEsol": -0.95, "HSE06": -0.86, "DD-PBE0": -1.81}, "r²SCAN_lowest_sites": {"cell 1": {"from_its_crystal_eV": 5.25, "charge_correction_in_that_eV": 1.68, "film's_bonds_changed": "none", "neighbours_Å": "O 2.20, O 2.21, O 2.23, O 2.24", "guest's_Bader_charge_e": 1.5, "cell's_moment_μB": 4.0, "guest's_Hirshfeld_moment_μB": 3.57, "highest_filled_level": {"over_the_film's_valence_edge_eV": -0.61, "share_on_the_guest": 0.81}, "lowest_empty_level": {"over_the_film's_valence_edge_eV": 2.52, "share_on_the_guest": 0.7}, "atoms_within_3.6_Å_of_the_guest_xyz": "O 1.59 0.90 1.24; O 1.96 -0.93 -0.42; O -1.70 1.04 1.00; O -1.01 -0.70 -1.87; Si 2.84 0.31 0.31; O -2.05 1.55 -1.78; O 0.55 -2.71 -1.51; Si -2.52 0.03 -1.94; O -3.20 -0.45 -0.54; Si -0.52 -2.12 -2.58; Si -1.53 2.70 1.36; O 0.00 2.87 1.82; Si -3.28 0.48 0.78; Si 2.12 -2.37 -1.31; Si 1.35 2.19 2.32; O 3.09 1.36 -0.87; O 0.17 3.07 -1.72"}, "cell 2": {"from_its_crystal_eV": 5.22, "charge_correction_in_that_eV": 1.75, "film's_bonds_changed": "none", "neighbours_Å": "O 2.14, O 2.20, O 2.22, O 2.23", "guest's_Bader_charge_e": 1.49, "cell's_moment_μB": 4.0, "guest's_Hirshfeld_moment_μB": 3.53, "highest_filled_level": {"over_the_film's_valence_edge_eV": -0.4, "share_on_the_guest": 0.76}, "lowest_empty_level": {"over_the_film's_valence_edge_eV": 2.62, "share_on_the_guest": 0.68}, "atoms_within_3.6_Å_of_the_guest_xyz": "O -1.56 -1.08 -1.00; O 1.45 -1.43 -0.85; O 1.00 1.79 0.84; O -1.44 1.20 1.20; Si -0.41 2.49 1.43; O 2.52 -0.52 1.37; O -2.59 -1.11 1.34; Si 2.90 -1.38 0.01; Si -2.63 -1.93 -0.03; Si -1.59 -1.04 -2.69; Si -2.49 0.25 2.16; O -0.11 -1.56 -3.02; Si 1.15 -2.28 -2.29"}}}}, "doubts": ["The cells are too small for a higher charge, which may be stabler."], "run_times": ["the guest's starting places, by geometry alone, 2 runs: 16 s each on 4 vCPUs (Intel Xeon).", "relaxations with a learned potential, and not DFT, 12 runs (109 atoms): 6 to 36 s each on one shared H100.", "relaxations at each charge, in r²SCAN at the searches' cutoff, in our DFT code, 2 runs (109 atoms): 180 to 191 s each on one H100.", "single points in r²SCAN, then r²SCAN+rVV10, then PBEsol, with the search for lower states, in our DFT code, 8 runs (108 to 109 atoms): 68 to 227 s each on 8 vCPUs (AMD EPYC, AMD EPYC 9755, Intel Xeon).", "single points in HSE06, then DD-PBE0, with the search for lower states, in our DFT code, 2 runs (108 atoms): 13 to 14 s each on one H200.", "relaxations at each charge, in r²SCAN at the searches' cutoff, in our DFT code, 2 runs (109 atoms): 465 to 785 s each on 4 vCPUs (AMD EPYC 9755).", "single points in HSE06, then DD-PBE0, with the search for lower states, in our DFT code, 6 runs (109 atoms): 27 to 32 s each on one H100.", "relaxations of the film with the guest taken out, in r²SCAN at the searches' cutoff, in our DFT code, 2 runs (108 atoms): 155 to 161 s each on 4 vCPUs (AMD EPYC 9755).", "the free atom in r²SCAN, in our DFT code (1 atoms): 24 s on 8 vCPUs (AMD EPYC).", "the free atom in r²SCAN+rVV10, in our DFT code (1 atoms): 32 s on 8 vCPUs (AMD EPYC).", "the free atom in PBEsol, in our DFT code (1 atoms): 15 s on 8 vCPUs (AMD EPYC).", "the free atom in HSE06, in our DFT code (1 atoms): 23 s on 8 vCPUs (AMD EPYC).", "the free atom in DD-PBE0, in our DFT code (1 atoms): 74 s on 8 vCPUs (AMD EPYC).", "the guest's own crystal, relaxed in r²SCAN, in our DFT code (1 atoms): 11 s on 8 vCPUs (AMD EPYC).", "the guest's own crystal, relaxed in r²SCAN+rVV10, in our DFT code (1 atoms): 14 s on 8 vCPUs (AMD EPYC).", "the guest's own crystal, relaxed in PBEsol, in our DFT code (1 atoms): 8 s on 8 vCPUs (AMD EPYC)."]}